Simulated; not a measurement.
{"formula": "Fe3NiIr4", "space_group": "I4/mmm", "property": "orbital make-up of the electronic states", "method": {"name": "r²SCAN, with Löwdin's projections of the states", "program": "our DFT code", "known_error": "In our tests on 61 crystals, our DFT code and VASP agreed within 0.05 eV on a centre and 1 point on a share nine times in ten, but another choice of orbitals often changes a share by 10 to 60% of itself, and typically moves a centre by 0.1 eV, or by 0.3 for an early metal's d and 0.7 for a metal's p."}, "notes": ["Our DFT code projects the states on free atoms' orbitals, made orthogonal by Löwdin's method, and our own script averages over energy, so counts and shares are approximate.", "A shell's centre is the mean energy of the middle 80% of its filled states, over all its element's atoms, and its marks are the means around their 10% and 90% points. Its count includes its share of the bonds, so a formally empty shell has one too.", "Energies are from the Fermi level, and states are counted down to −12 eV. A shell may have gaps between its marks, so its centre is a mean and needn't be a level. Weight in a distant band can pull a mark far out, and the centre too.", "Densities of states are of both spins, and are converged to about 5%, except beside narrow peaks and in dips. Those at the Fermi level are averaged over about 0.1 eV, so beside a steep edge they take in its tail.", "The rest of the states lies in shells that aren't named, such as most elements' outer s, or in no orbital, as between the atoms. Most metals' empty p shells aren't projected on, so their neighbours' counts and shares take in part of that weight.", "These states are calculated without spin–orbit coupling, which would split Ir 5d.", "The remaining notes are on the crystal's structure and ground state.", "r²SCAN puts the magnetic metals Cr, Fe and Co too low in energy beside many of their compounds, so one that has been made can seem unstable, most of all where that element is among its competing phases.", "r²SCAN can give a metal moments that are too large, or that the real one lacks, and can choose the wrong order."], "values": {"filled_shells": {"Fe 3d": {"electrons_per_atom": 6.5, "centre_eV": -3.73, "lower_mark_eV": -5.8, "upper_mark_eV": -1.3}, "Ni 3d": {"electrons_per_atom": 8.7, "centre_eV": -2.38, "lower_mark_eV": -4.6, "upper_mark_eV": -0.9}, "Ir 5d": {"electrons_per_atom": 8.1, "centre_eV": -3.36, "lower_mark_eV": -5.9, "upper_mark_eV": -0.8}}, "states_at_the_fermi_level_per_eV_per_atom": 0.54, "mean_states_per_eV_per_atom_in_ranges_from_the_fermi_level": {"−1.5 to 0 eV": 1.06, "−0.3 to 0 eV": 0.6, "0 to 0.3 eV": 0.59, "0 to 1.5 eV": 1.0}, "shares_at_the_fermi_level_percent": {"Ir 5d": 50, "Fe 3d": 24, "Ni 3d": 14, "the rest": 13}, "states_at_the_fermi_level_per_eV_per_atom_of_its_element": {"Fe 3d": 0.34, "Ni 3d": 0.61, "Ir 5d": 0.54}}, "structure": {"cell": {"a": 3.908, "c": 13.736}, "sites": [["Fe", "2a", 0, 0, 0], ["Fe", "4e", 0, 0, 0.2503], ["Ni", "2b", 0, 0, 0.5], ["Ir", "8g", 0, 0.5, 0.1248]], "relaxed_in": "r²SCAN", "starting_structure": "a calculated one from the Alexandria database"}, "ground_state": {"method": "r²SCAN", "program": "our DFT code", "energy_above_hull_meV_per_atom": 28, "magnetic_order": "antiferromagnetic"}, "notes_on_the_results": {"notes": ["Within 1.5 eV of the Fermi level the density of states, per eV and atom and averaged over about 0.1 eV, is highest (1.73) at +1.40 eV. Within 1.5 eV of the Fermi level it is lowest (0.54) at the Fermi level."]}, "run_times": {"this_property": ["Our DFT code, r²SCAN single point with density of states (16 atoms, 7×7×7 k-mesh, 2,028-point k-mesh for the density of states, spin-polarised): 4.2 min on 16 vCPUs (Intel Xeon)."]}}